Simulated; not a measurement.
{"formula": "Cr3GaC2", "space_group": "P6_3/mmc", "property": "orbital make-up of the electronic states", "method": {"name": "r²SCAN, with Löwdin's projections of the states", "program": "our DFT code", "known_error": "In our tests on 61 crystals, our DFT code and VASP agreed within 0.05 eV on a centre and 1 point on a share nine times in ten, but another choice of orbitals often changes a share by 10 to 60% of itself, and typically moves a centre by 0.1 eV, or by 0.3 for an early metal's d and 0.7 for a metal's p."}, "notes": ["Our DFT code projects the states on free atoms' orbitals, made orthogonal by Löwdin's method, and our own script averages over energy, so counts and shares are approximate.", "A shell's centre is the mean energy of the middle 80% of its filled states, over all its element's atoms, and its marks are the means around their 10% and 90% points. Its count includes its share of the bonds, so a formally empty shell has one too.", "Energies are from the Fermi level, and states are counted down to −17 eV. A shell may have gaps between its marks, so its centre is a mean and needn't be a level. Weight in a distant band can pull a mark far out, and the centre too.", "Densities of states are of both spins, and are converged to about 5%, except beside narrow peaks and in dips. Those at the Fermi level are averaged over about 0.1 eV, so beside a steep edge they take in its tail.", "The rest of the states lies in shells that aren't named, such as most elements' outer s, or in no orbital, as between the atoms. Most metals' empty p shells aren't projected on, so their neighbours' counts and shares take in part of that weight.", "The remaining notes are on the crystal's structure and ground state.", "r²SCAN puts the magnetic metals Cr, Fe and Co too low in energy beside many of their compounds, so one that has been made can seem unstable, most of all where that element is among its competing phases.", "r²SCAN can give a metal moments that are too large, or that the real one lacks, and can choose the wrong order."], "structure": {"cell": {"a": 2.974, "c": 17.065}, "sites": [["Cr", "2a", 0, 0, 0], ["Cr", "4f", "1/3", "2/3", 0.1271], ["Ga", "2b", 0, 0, 0.25], ["C", "4f", "1/3", "2/3", 0.5705]], "relaxed_in": "r²SCAN", "starting_structure": "a calculated one from the Open Quantum Materials Database"}, "values": {"filled_shells": {"Cr 3d": {"electrons_per_atom": 5.0, "centre_eV": -2.65, "lower_mark_eV": -6.7, "upper_mark_eV": -0.4}, "Ga 4s": {"electrons_per_atom": 1.2, "centre_eV": -6.37, "lower_mark_eV": -9.4, "upper_mark_eV": -2.7}, "Ga 4p": {"electrons_per_atom": 2.1, "centre_eV": -3.41, "lower_mark_eV": null, "upper_mark_eV": -1.0}, "C 2p": {"electrons_per_atom": 3.3, "centre_eV": -4.38, "lower_mark_eV": -6.2, "upper_mark_eV": -2.0}}, "states_at_the_fermi_level_per_eV_per_atom": 0.51, "mean_states_per_eV_per_atom_in_ranges_from_the_fermi_level": {"−1.5 to 0 eV": 0.67, "−0.3 to 0 eV": 0.66, "0 to 0.3 eV": 0.42, "0 to 1.5 eV": 0.41}, "shares_at_the_fermi_level_percent": {"Cr 3d": 80, "C 2p": 13, "Ga 4p": 4, "Ga 4s": 1, "the rest": 3}, "states_at_the_fermi_level_per_eV_per_atom_of_its_element": {"Cr 3d": 0.82, "Ga 4s": 0.017, "Ga 4p": 0.13, "C 2p": 0.2}}, "ground_state": {"method": "r²SCAN", "program": "our DFT code", "energy_above_hull_meV_per_atom": 8, "magnetic_order": "ferrimagnetic"}, "notes_on_the_results": {"notes": ["Part of Ga 4p lies far down, among the s bands, which pull its lower mark down to −8.1 eV, so that isn't given as a value.", "Within 1.5 eV of the Fermi level the density of states, per eV and atom and averaged over about 0.1 eV, is highest (1.05) at −0.35 eV. It stays above half of that from −1.78 to −0.03 eV, which reaches beyond those 1.5 eV. Within 1.5 eV of the Fermi level it is lowest (0.31) at +1.35 eV."]}, "run_times": {"this_property": ["Our DFT code, r²SCAN single point with density of states (12 atoms, 588 k-points, 2,500-point k-mesh for the density of states, spin-polarised): 34 s on 16 vCPUs (AMD EPYC)."]}}